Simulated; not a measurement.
{"property": "migration barrier, by several methods", "host": "CdTe", "host_structure": "zinc-blende", "defect": "interstitial Cl", "charge": -1, "unpaired_electrons": 0, "definition": "The highest point of the lowest path that was found on which the guest can travel without end in at least one direction, counted from the defect's lowest form (a form is a relaxed local minimum), at a fixed charge and spin. As for diffusion in equilibrium, the path needn't pass through that form, though a guest that starts there has to get out of it first. The guest may take a host atom's site while that atom stays beside it (within 3.3 Å for the lowest form, unless the path has a lower one, and about 4.7 Å on the way, or 0.3 Å more in the larger cell). It leaves out the energy to form the defect, and any trapping at others. That path is r²SCAN's, for travel in all three dimensions. A rough first look in r²SCAN tried the charges +1 and −1. This one was taken as the lowest of those over part of the gap. It needn't be the stable one at a given Fermi level.", "in_every_method": "The structures are r²SCAN's, in fixed supercells on the host's r²SCAN lattice, and the other methods' values are at those. A method shares the doubts of those that it builds on. There is no zero-point, thermal or spin–orbit term, and the two functionals have no added dispersion term. The values are for supercells with no spin polarisation, and a state with opposite moments on two parts of the defect can be lower. A charged cell has a uniform background, and no correction, which would nearly cancel in a barrier.", "check_against_measurements": "Only the two functionals were set against measurements of anything like this defect. The search can miss a lower form or path, which no later method would mend, and a measured barrier can include trapping or be along a harder direction.", "methods": [{"method": "r²SCAN", "program": "dft", "how": "Plane-wave PAW DFT, on the host's r²SCAN lattice, with the supercell fixed and all atoms free. Forms were relaxed from many starts and joined by climbing-image elastic bands, in r²SCAN at 420 eV, in 64 sites with 2×2×2 k-points. The search then went on from its low forms and hops in 128 sites with one mean-value k-point. In all it took 43 relaxations and 17 bands in r²SCAN. r²SCAN's barrier is from single points on the deciding structures, at 520 eV with 2×2×2 k-points. Those runs were made earlier, and aren't among the times below.", "known_error": "It missed 10 loosely measured barriers of interstitials, most in nitrides, by 0.43 eV on average (at worst 1.15 too low).", "barrier_eV": 0.83}, {"method": "HSE06", "program": "dft", "how": "r²SCAN's value, plus the change from r²SCAN to HSE06 in self-consistent single points, in 64 sites at 520 eV with 2×2×2 k-points.", "known_error": "With its own structures it did about as well as r²SCAN on those.", "barrier_eV": 0.82}, {"method": "RPA+ on r²SCAN's orbitals", "program": "dft", "how": "r²SCAN's value, plus the change from r²SCAN to exact exchange with random-phase correlation and a local short-range correction, evaluated once on r²SCAN's orbitals. That is for the whole cell of 64 sites at 500 eV, without the cores' correlation, at the one k-point (½, ½, 0).", "known_error": "It wasn't checked on this sort of defect, and was no nearer than r²SCAN to other guests' measured barriers. Another k-point moved its change by up to 0.24 eV in a test with a small gap, and by 0.03 or less in four others.", "barrier_eV": 0.83, "each_run_with_its_scf": ["67.1 minutes on 32 vCPUs, with 42 GiB", "69.3 minutes on 32 vCPUs, with 42 GiB"]}, {"method": "RPA+ on HSE06's orbitals", "program": "dft", "how": "HSE06's value, plus the change from HSE06 to exact exchange with random-phase correlation and a local short-range correction, evaluated once on HSE06's orbitals. That is for the whole cell of 64 sites at 500 eV, without the cores' correlation, at the one k-point (½, ½, 0).", "known_error": "It wasn't checked on this sort of defect, and was no nearer than r²SCAN to other guests' measured barriers. Other k-points moved its change by up to 0.05 eV in five hops in Si and Ge.", "barrier_eV": 0.84, "each_run_with_its_scf": ["82.0 minutes on 60 vCPUs, with 51 GiB", "95.6 minutes on 60 vCPUs, with 51 GiB"]}, {"method": "CCSD(T) embedded in RPA+", "program": "dft", "how": "The value in RPA+ on HSE06's orbitals, plus the change when coupled cluster with singles, doubles and perturbative triples replaces it for a region around the defect, in the same cell and at the same k-point. It keeps about 8 to 11 virtual natural orbitals for each occupied one, with an MP2 correction for more. The rest of the crystal stays in RPA+.", "known_error": "It wasn't checked on this sort of defect, and was no nearer than r²SCAN to other guests' measured barriers. A larger region or more virtual orbitals moved it by up to 0.03 eV in five simple closed-shell hops.", "why_null": "It wasn't run, since a region of whole shells, with all the nearest neighbours of the atoms that change, would have over about 48 occupied orbitals, the limit that was set for these machines' memory.", "barrier_eV": null}], "structures": {"about": "r²SCAN's places in the smaller cell, in Å, of the atoms near the change, at the minimum and then at the saddle, where like atoms are paired by nearness. The saddle needn't lie beside the minimum, so the arrows needn't show a single hop, and an atom's periodic image may be nearer to the guest than the place that is shown.", "unit_cell_ang": [[6.557, 0.0, 0.0], [0.0, 6.557, 0.0], [0.0, 0.0, 6.557]], "supercell_ang": [[0.0, 0.0, 13.115], [13.115, 0.0, 0.0], [0.0, 13.115, 0.0]], "atoms": ["Cl 0.00 0.00 0.00 → -1.59 -1.68 1.43", "Cd -1.58 -1.58 -1.57 → -1.62 -1.66 -1.39", "Cd 1.58 -1.58 1.58 → 1.46 -1.69 1.59", "Cd 1.58 1.58 -1.59 → 1.64 1.64 -1.63", "Cd -1.58 1.58 1.58 → -1.68 1.50 1.62", "Cd -1.66 -4.97 1.66 → -1.58 -4.73 1.59", "Te 0.00 -3.45 0.00 → 0.29 -3.56 -0.26", "Te -3.45 0.00 0.00 → -3.51 0.23 -0.20", "Cd -4.98 -1.66 1.66 → -4.77 -1.60 1.62", "Te 0.00 0.00 3.45 → 0.13 0.14 3.41", "Te -3.28 -3.27 3.28 → -3.41 -3.40 3.42"]}, "run_times": ["r²SCAN single point, in the DFT code, 2 runs (65 atoms): 57 to 67 s each on 16 vCPUs (AMD EPYC).", "HSE06 single point, in the DFT code, 2 runs (65 atoms): 375 to 377 s each on 16 vCPUs (AMD EPYC).", "RPA+ single point on r²SCAN's orbitals, in the DFT code, 2 runs (65 atoms): 4,026 to 4,158 s each on 32 vCPUs (AMD EPYC).", "RPA+ single point on HSE06's orbitals, in the DFT code, 2 runs (65 atoms): 4,920 to 5,739 s each on 60 vCPUs (Intel Xeon)."]}